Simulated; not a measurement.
{"formula": "CaYPdZn", "space_group": "Amm2", "property": "electric field gradients and quadrupole couplings", "method": {"name": "r²SCAN", "program": "our DFT code", "known_error": "In our tests on 74 crystals, 83 quadrupole couplings of various elements lay typically 10% from the measured ones, and within 25% four times in five, though small ones can be far off."}, "notes": ["The gradients are for atoms at rest. Vzz is the tensor's principal value of largest size. A coupling is the size of eQVzz/h, for the isotope's tabulated quadrupole moment Q (Stone, IAEA, INDC(NDS)-0833, 2021).", "The gradient at Pd is what is left of large parts that cancel. In our repeats of gradients over 0.3 × 10²¹ V/m² that passed our other checks, our DFT code's and VASP's sizes differed by over a quarter at 3 of 36 sites of Pd and 12 of 55 of Pt."], "caution": "Some of these results are doubtful; see the notes after them.", "structure": {"cell": {"a": 4.268, "b": 3.933, "c": 11.28}, "sites": [["Ca", "2a", 0, 0, 0], ["Y", "2b", 0.5, 0, 0.2855], ["Pd", "2a", 0, 0, 0.7203], ["Zn", "2b", 0.5, 0, 0.5774]], "relaxed_in": "r²SCAN", "starting_structure": "a calculated one from the Alexandria database"}, "values": {"sites": {"Ca": {"Vzz_1e21_V_per_m2": 1.09, "asymmetry": 0.83, "isotope": "43Ca", "quadrupole_coupling_size_MHz": 1.07, "highest_NQR_line_MHz": 0.213}, "Y": {"Vzz_1e21_V_per_m2": -3.16, "asymmetry": 0.81}, "Pd": {"Vzz_1e21_V_per_m2": 7.98, "asymmetry": 0.22, "isotope": "105Pd", "quadrupole_coupling_size_MHz": 127, "highest_NQR_line_MHz": 37.9}, "Zn": {"Vzz_1e21_V_per_m2": 4.65, "asymmetry": 0.81, "Vzz_axis": "along b", "isotope": "67Zn", "quadrupole_coupling_size_MHz": 13.7, "highest_NQR_line_MHz": 3.74}}}, "ground_state": {"method": "r²SCAN", "program": "our DFT code", "energy_above_hull_meV_per_atom": 48, "magnetic_order": "none"}, "notes_on_the_results": {"notes": ["At Ca, Y and Pd, a coarser mesh of k-points may change the gradient by up to a quarter, or by 0.04 × 10²¹ V/m² where it is small.", "Where the asymmetry is near 1, Vzz's sign and axis say little."]}, "run_times": {"this_property": ["Our DFT code, r²SCAN single point with electric field gradients, 2 runs (4 atoms): 35 s (4,200 k-points) and 42 s (10,584 k-points) on 16 vCPUs (AMD EPYC)."]}}